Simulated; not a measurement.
{"material": "amorphous SiO₂/largely crystalline HfO₂ with an oxide layer of 50% Dy and 50% Mg", "family": "dipole layers between amorphous silica and largely crystalline hafnia", "design": {"dopant": "Mg", "codopant": "Dy", "share": 50}, "added_cations_1e14_per_cm2": {"Dy": 3.63, "Mg": 3.63}, "method": "Learned potentials made this structure. NEP89 quenched the two films, and PET-MAD relaxed them, and then, with every mass set to 25 u, melted the middle of the stack at 5000 K, held it at 3200 K for 4.5 ps, cooled it to 1400 K in 9 ps and then to 100 K, and relaxed it. r²SCAN in our DFT code at 500 eV (PAW, Γ point, dipole correction) then relaxed it for up to 12 steps, towards 0.12 eV/Å. Atoms tagged 0 stayed where the potentials put them, and those tagged 2 moved as one body. The undoped stacks' and crystalline oxides' values were calculated beforehand in our DFT code, with the same PAW files. A threshold shift is the vacuum step of a blank, which is the same stack with a layer of HfO₂, less this stack's. The learned potential is poor for open 4f shells, so it melted Y in place of Dy, and only the DFT relaxation tells the two apart. There Dy is trivalent, with its 4f electrons held in the core, so their levels are left out of the gap.", "check_against_measurements": "This method missed its check: for six elements, differences between mean shifts were 0.32 V off, where 0.25 was allowed and predicting no change gives 0.44. That supports a large change's direction, and not its size. The other quantities are unchecked. Measured with Dy alone, in other stacks: about −0.25 V from a 1 nm cap, of which an unknown share reached the interface (Van Elshocht et al., Journal of Vacuum Science and Technology B 27, 209, 2009).", "limits": "There is no silicon channel, gate metal or fixed charge, and the layer was put at the interface by hand. The potentials have no explicit long-range electrostatics. PET-MAD's energies favour large dipoles more than r²SCAN's do, so it probably exaggerates differences between layers. The slab's free faces can set its gap. The melt's height is fixed by an assumed volume for each oxide, which the added thickness mostly repeats.", "note": "This is one small glass. Its step scatters from glass to glass by 0.6 to 1.2 V, depending on the layer, so only the mean of many is a prediction. A state's shares are as our DFT code divides it among the atoms, and another division would give other shares.", "caution": "Some of these results are doubtful; see the notes after them.", "zero_of_the_shifts": "The blank only adds HfO₂ to HfO₂, which should shift nothing, yet its vacuum step lies 0.26 ± 0.05 V from that of the stack with no layer, for an unknown cause. So the zero of these shifts is unsure by about that much, and those from the blank were mostly more negative than the measured ones.", "threshold_shift_of_all_cells_V": {"mean": -0.388, "standard_error": 0.078, "cells": 128, "mean_from_the_stack_with_no_layer": -0.124}, "r2SCAN": {"vacuum_step_hafnia_less_silica_eV": -1.585, "slab_gap_eV": 3.99, "highest_filled_state_shares": {"O": 0.95, "Si": 0.0, "Hf": 0.03, "Dy": 0.02, "Mg": 0.01}, "lowest_empty_state_shares": {"O": 0.41, "Si": 0.0, "Hf": 0.57, "Dy": 0.02, "Mg": 0.0}, "threshold_shift_V": -0.04, "largest_force_left_eV_per_angstrom": 0.086, "dopants": {"Dy": {"effective_coordination_number": 5.12, "oxygen_bond_angstrom": 2.281, "share_of_its_oxygens_on_Si": 0.43, "share_of_its_oxygens_on_Hf": 0.76}, "Mg": {"effective_coordination_number": 3.69, "oxygen_bond_angstrom": 2.012, "share_of_its_oxygens_on_Si": 0.46, "share_of_its_oxygens_on_Hf": 0.54}}, "Si_O_Si_bridges": 39, "oxygens_on_one_Si": 18, "O_O_bonds": 0}, "structure_from_the_learned_potentials": {"cell_angstrom": [10.5, 10.5, 29.0], "elements": "O Si O O O O O O O O O O O Si Si Si O O Si Si O O O O Si Si O Si Si O Si O Si O O O O Si O Si Si O O O Si O O O O O Si O O O O O O O Si O Si O Si O O Si Si Si Si O O O O Hf O O O Hf O O O Hf O O Hf O O Hf Hf O O Hf O O O O Hf O O O O Hf Hf O Hf O Hf Hf O Hf O O O Hf O O Hf O O Hf O O O Hf Hf O Hf O O O O Hf Hf O O Hf O O O O O Hf O O O Dy O Dy Mg Mg O Dy Mg O O O Mg O Dy O O O", "tags": "100110001110111100110010000011100110110001111101011010011110000111001100121121222111221122211111122121222221211212221121221121112212211221112221111111111111111111", "positions_angstrom": [[9.036, 8.765, 10.298], [8.002, 7.991, 6.297], [7.133, 3.147, 7.668], [7.965, 6.472, 9.682], [0.528, 4.947, 9.971], [8.863, 3.274, 5.76], [6.727, 7.056, 5.91], [1.797, 2.548, 8.747], [1.882, 1.111, 17.395], [6.851, 5.422, 12.853], [2.158, 6.338, 11.369], [3.029, 1.208, 6.833], [10.338, 1.661, 15.6], [8.428, 9.593, 11.585], [8.484, 8.298, 14.429], [3.218, 3.412, 12.27], [7.755, 9.486, 5.635], [6.931, 1.698, 5.411], [5.451, 5.496, 12.11], [3.179, 7.498, 11.767], [6.109, 5.636, 8.043], [7.339, 0.576, 7.771], [8.551, 9.604, 15.485], [2.779, 5.827, 8.648], [5.842, 5.8, 6.456], [6.678, 1.872, 8.538], [9.803, 2.257, 8.216], [6.895, 0.259, 6.212], [4.609, 9.035, 9.758], [3.564, 1.839, 12.031], [9.737, 3.117, 15.91], [10.271, 7.116, 8.428], [10.006, 3.238, 6.897], [2.776, 8.585, 12.889], [8.718, 3.564, 10.92], [5.298, 10.439, 6.215], [5.597, 5.503, 10.51], [8.078, 2.107, 11.248], [10.113, 4.796, 7.343], [2.876, 5.554, 7.049], [8.895, 7.682, 9.086], [6.934, 1.886, 10.106], [0.42, 2.549, 10.85], [4.522, 10.292, 10.768], [10.276, 4.035, 11.098], [7.165, 2.319, 12.574], [8.03, 8.326, 7.881], [2.892, 4.046, 10.786], [1.516, 6.285, 6.464], [6.842, 9.659, 11.765], [2.323, 8.299, 14.501], [4.183, 9.732, 8.38], [8.903, 0.704, 11.391], [0.881, 2.665, 6.248], [4.234, 6.1, 6.325], [10.382, 4.82, 12.49], [4.607, 6.904, 12.451], [3.385, 8.148, 10.323], [2.116, 5.302, 10.087], [3.01, 3.944, 6.855], [10.464, 6.344, 7.004], [6.355, 4.455, 5.64], [4.367, 0.51, 7.418], [8.968, 8.864, 12.96], [1.035, 0.346, 9.703], [6.364, 6.426, 9.424], [2.219, 2.569, 7.167], [7.271, 3.165, 6.055], [0.488, 1.796, 9.372], [5.799, 7.962, 9.51], [9.401, 7.14, 5.998], [5.075, 1.674, 8.321], [7.496, 2.111, 19.985], [9.186, 10.047, 23.161], [3.965, 7.771, 19.979], [6.063, 9.066, 17.067], [5.685, 8.584, 21.768], [9.176, 2.994, 19.133], [2.186, 0.806, 21.581], [2.186, 3.332, 21.77], [7.436, 0.841, 23.537], [5.58, 8.671, 18.976], [6.485, 2.159, 15.096], [5.595, 3.688, 18.607], [7.435, 7.465, 22.058], [3.934, 6.091, 23.529], [0.588, 4.112, 15.816], [5.524, 3.192, 16.644], [2.186, 10.049, 23.163], [3.937, 8.899, 23.589], [9.184, 0.801, 21.578], [5.667, 1.39, 19.394], [6.002, 1.283, 17.417], [2.192, 3.534, 13.491], [6.964, 10.075, 19.527], [7.933, 4.645, 19.804], [0.146, 5.51, 14.309], [3.936, 0.841, 23.533], [2.186, 8.582, 21.77], [7.201, 7.36, 19.954], [5.686, 6.058, 21.576], [9.087, 6.413, 19.236], [3.935, 2.216, 22.062], [9.185, 3.327, 21.773], [5.686, 4.8, 23.158], [7.432, 3.651, 23.588], [3.934, 7.467, 22.06], [7.095, 3.832, 14.057], [7.434, 8.899, 23.584], [2.061, 7.997, 19.259], [1.007, 9.851, 19.49], [0.437, 3.648, 23.588], [10.29, 4.756, 18.946], [5.686, 10.05, 23.161], [9.187, 8.578, 21.77], [0.433, 6.089, 23.538], [6.689, 0.005, 15.891], [4.22, 10.297, 19.134], [9.189, 6.051, 21.577], [2.279, 0.894, 19.292], [2.18, 6.055, 21.579], [3.936, 3.65, 23.587], [3.682, 3.185, 16.263], [8.996, 9.991, 19.615], [0.435, 7.462, 22.063], [3.799, 2.221, 19.94], [6.256, 5.486, 19.221], [0.657, 2.401, 19.892], [0.436, 8.898, 23.589], [7.435, 6.092, 23.529], [8.959, 3.899, 14.661], [2.185, 4.799, 23.161], [7.434, 2.214, 22.063], [9.318, 8.446, 18.473], [2.52, 6.077, 18.444], [0.436, 2.213, 22.062], [5.685, 3.333, 21.767], [9.411, 0.884, 18.388], [6.95, 7.765, 14.649], [7.738, 6.055, 17.787], [5.688, 0.807, 21.581], [9.186, 4.798, 23.161], [0.433, 0.839, 23.533], [1.548, 6.854, 14.45], [3.746, 7.876, 15.212], [0.36, 10.016, 16.832], [1.522, 9.602, 14.979], [5.542, 0.748, 12.446], [2.739, 0.708, 10.608], [5.218, 8.259, 13.988], [5.493, 10.188, 14.351], [1.764, 4.63, 19.69], [6.644, 6.733, 16.351], [0.448, 7.102, 20.027], [5.245, 6.762, 17.872], [2.011, 8.449, 17.393], [3.41, 6.988, 16.938], [8.795, 3.216, 17.2], [2.015, 2.305, 15.361], [9.371, 6.966, 14.772], [4.66, 4.176, 12.672], [6.216, 4.8, 15.598]]}, "structure_after_r2SCAN": {"cell_angstrom": [10.5, 10.5, 29.0], "elements": "O Si O O O O O O O O O O O Si Si Si O O Si Si O O O O Si Si O Si Si O Si O Si O O O O Si O Si Si O O O Si O O O O O Si O O O O O O O Si O Si O Si O O Si Si Si Si O O O O Hf O O O Hf O O O Hf O O Hf O O Hf Hf O O Hf O O O O Hf O O O O Hf Hf O Hf O Hf Hf O Hf O O O Hf O O Hf O O Hf O O O Hf Hf O Hf O O O O Hf Hf O O Hf O O O O O Hf O O O Dy O Dy Mg Mg O Dy Mg O O O Mg O Dy O O O", "tags": "100110001110111100110010000011100110110001111101011010011110000111001100121121222111221122211111122121222221211212221121221121112212211221112221111111111111111111", "positions_angstrom": [[9.05, 8.807, 10.242], [8.002, 7.991, 6.297], [7.133, 3.147, 7.668], [7.942, 6.498, 9.7], [0.539, 4.945, 9.859], [8.863, 3.274, 5.76], [6.727, 7.056, 5.91], [1.797, 2.548, 8.747], [1.878, 1.089, 17.131], [6.801, 5.411, 12.76], [2.177, 6.259, 11.337], [3.029, 1.208, 6.833], [10.344, 1.591, 15.343], [8.459, 9.648, 11.518], [8.665, 8.223, 14.281], [3.093, 3.446, 12.271], [7.755, 9.486, 5.635], [6.931, 1.698, 5.411], [5.386, 5.465, 12.053], [3.146, 7.473, 11.678], [6.109, 5.636, 8.043], [7.339, 0.576, 7.771], [8.735, 9.508, 15.376], [2.779, 5.827, 8.648], [5.842, 5.8, 6.456], [6.678, 1.872, 8.538], [9.803, 2.257, 8.216], [6.895, 0.259, 6.212], [4.565, 9.05, 9.768], [3.314, 1.806, 12.344], [9.859, 3.076, 15.724], [10.271, 7.116, 8.428], [10.006, 3.238, 6.897], [2.662, 8.624, 12.704], [8.686, 3.603, 10.72], [5.298, 10.439, 6.215], [5.538, 5.483, 10.457], [8.11, 2.148, 11.15], [10.113, 4.796, 7.343], [2.876, 5.554, 7.049], [8.895, 7.682, 9.086], [6.889, 1.86, 10.11], [0.385, 2.603, 10.856], [4.436, 10.255, 10.86], [10.224, 4.097, 10.984], [7.239, 2.393, 12.487], [8.03, 8.326, 7.881], [2.862, 3.953, 10.728], [1.516, 6.285, 6.464], [6.875, 9.743, 11.744], [2.408, 8.384, 14.374], [4.183, 9.732, 8.38], [8.939, 0.752, 11.293], [0.881, 2.665, 6.248], [4.234, 6.1, 6.325], [10.285, 4.95, 12.328], [4.576, 6.912, 12.376], [3.31, 8.14, 10.234], [2.122, 5.238, 10.041], [3.01, 3.944, 6.855], [10.464, 6.344, 7.004], [6.355, 4.455, 5.64], [4.367, 0.51, 7.418], [9.077, 8.914, 12.846], [1.013, 0.363, 9.818], [6.342, 6.439, 9.423], [2.219, 2.569, 7.167], [7.271, 3.165, 6.055], [0.509, 1.81, 9.396], [5.768, 7.974, 9.558], [9.401, 7.14, 5.998], [5.075, 1.674, 8.321], [7.5, 2.04, 19.712], [9.182, 9.988, 22.882], [3.956, 7.726, 19.701], [6.203, 9.002, 16.828], [5.682, 8.524, 21.489], [9.178, 2.938, 18.882], [2.182, 0.747, 21.302], [2.183, 3.272, 21.49], [7.433, 0.781, 23.258], [5.587, 8.605, 18.705], [6.672, 2.151, 14.915], [5.562, 3.627, 18.314], [7.431, 7.406, 21.778], [3.931, 6.032, 23.25], [0.729, 4.0, 15.724], [5.539, 3.083, 16.359], [2.183, 9.989, 22.883], [3.934, 8.84, 23.31], [9.18, 0.741, 21.299], [5.663, 1.33, 19.136], [6.078, 1.214, 17.182], [2.009, 3.815, 13.407], [6.951, 10.011, 19.294], [7.916, 4.581, 19.547], [0.417, 5.389, 14.146], [3.933, 0.782, 23.253], [2.183, 8.522, 21.491], [7.185, 7.294, 19.682], [5.683, 5.998, 21.297], [9.084, 6.361, 18.973], [3.932, 2.157, 21.783], [9.182, 3.267, 21.494], [5.682, 4.741, 22.879], [7.429, 3.591, 23.308], [3.931, 7.408, 21.78], [7.263, 3.877, 13.952], [7.431, 8.84, 23.305], [2.068, 7.926, 18.941], [1.052, 9.785, 19.163], [0.434, 3.588, 23.308], [10.267, 4.703, 18.684], [5.683, 9.99, 22.882], [9.184, 8.519, 21.49], [0.43, 6.03, 23.258], [6.861, -0.032, 15.724], [4.231, 10.255, 18.824], [9.186, 5.991, 21.298], [2.291, 0.855, 19.014], [2.177, 5.996, 21.3], [3.933, 3.591, 23.308], [3.767, 2.888, 15.78], [8.959, 9.949, 19.378], [0.432, 7.402, 21.784], [3.8, 2.171, 19.673], [6.261, 5.411, 18.925], [0.652, 2.342, 19.619], [0.433, 8.838, 23.31], [7.432, 6.032, 23.25], [9.142, 3.928, 14.489], [2.182, 4.74, 22.882], [7.431, 2.154, 21.784], [9.322, 8.402, 18.264], [2.539, 6.011, 18.137], [0.433, 2.154, 21.782], [5.682, 3.274, 21.488], [9.41, 0.797, 18.116], [7.108, 7.739, 14.45], [7.759, 5.997, 17.526], [5.685, 0.748, 21.301], [9.182, 4.739, 22.882], [0.43, 0.779, 23.254], [1.725, 6.878, 14.447], [3.886, 8.022, 14.988], [0.334, 9.974, 16.638], [1.667, 9.767, 14.782], [5.573, 0.865, 12.395], [2.517, 0.38, 11.031], [5.4, 8.312, 13.77], [5.634, 10.22, 14.213], [1.732, 4.615, 19.422], [6.67, 6.734, 16.129], [0.484, 7.01, 19.741], [5.241, 6.732, 17.603], [1.998, 8.364, 17.069], [3.4, 6.914, 16.593], [8.837, 3.147, 16.96], [2.041, 1.979, 15.014], [9.58, 6.911, 14.563], [4.568, 4.16, 12.605], [6.241, 4.761, 15.443]]}, "notes_on_the_results": {"known_limit": "Where our DFT code holds a lanthanide's 4f shell in the core, it uses pslibrary's PAW files with an added f projector. That projector was set by agreement with VASP, so a repeat in VASP isn't wholly independent. "}, "run_times": ["melt and quench of 2 cells with the learned potential PET-MAD, 64 runs (162 atoms): 2,444 to 7,464 s each on 4 vCPUs (AMD EPYC, Intel Xeon).", "r²SCAN relaxation in our DFT code, 128 runs (162 atoms): 111 to 1,557 s each on 16 vCPUs (AMD EPYC, Intel Xeon).", "HSE06 single point in our DFT code, 4 runs (162 atoms): 434 to 1,188 s each on 16 vCPUs (AMD EPYC, Intel Xeon)."]}